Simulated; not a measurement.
{"formula": "Ca3Pt9SiB2", "space_group": "P-3m1", "property": "relaxed structure and formation energy", "method": {"name": "r²SCAN", "program": "our DFT code", "known_error": "On alloys and other crystals with few anions or none in our tests, it missed measured formation enthalpies by 0.05 eV per atom and volumes by 1.5% on average. Its competing phases and elements may have used any of our builds. Put on one zero, their energies agreed within 0.13 meV per atom in nine of ten, but about one magnetic run in fifty ended in another state."}, "notes": ["A learned potential took the relaxation's first steps, and DFT finished it. No distortion of lower symmetry was looked for, except any that an order of spins or orbitals brings, so the crystal may be unstable against one.", "The values with spin–orbit coupling rest on a further run, with no atom moved. All the others leave it out. In our tests on six compounds, our DFT code and VASP differed by 0.01 eV per atom on average in the coupling's effect on the formation energy.", "The hull is built from a list of measured and predicted phases of these elements, in the same method. Most of those were relaxed by a learned potential and then loosely by DFT, which in a few left the potential's cell as it was.", "In our tests the cohesive energies of 22 transition metals missed by 0.4 eV per atom on average, and a compound carries its elements' errors in proportion.", "The states at the Fermi level are averaged over about 0.1 eV.", "A label such as Ca1 counts that element's sites, in the structure's order.", "Our list of phases has no other structure of this formula, so none was compared."], "structure": {"cell": {"a": 5.721, "c": 8.889}, "sites": [["Ca", "1a", 0, 0, 0], ["Ca", "2d", "1/3", "2/3", 0.3961], ["Pt", "3e", 0.5, 0, 0], ["Pt", "6i", 0.1613, 0.8387, 0.709], ["Si", "1b", 0, 0, 0.5], ["B", "2d", "1/3", "2/3", 0.8464]], "relaxed_in": "r²SCAN", "before_relaxation": {"source": "a calculated one from the Alexandria database", "space_group": "P-3m1", "cell": {"a": 5.79, "c": 8.906}, "sites": [["Ca", "1a", 0, 0, 0], ["Ca", "2d", "1/3", "2/3", 0.3934], ["Pt", "3e", 0.5, 0, 0], ["Pt", "6i", 0.1613, 0.8387, 0.7095], ["Si", "1b", 0, 0, 0.5], ["B", "2d", "1/3", "2/3", 0.8465]]}}, "values": {"formation_energy_eV_per_atom": -0.792, "energy_above_hull_meV_per_atom": 96, "cohesive_energy_eV_per_atom": 5.75, "band_gap_eV": 0.0, "states_at_fermi_level_per_eV_per_atom": 0.27, "unenhanced_sommerfeld_coefficient_mJ_per_K2_per_mol_of_atoms": 0.64, "density_g_per_cm3": 12.69, "volume_Å3_per_atom": 16.8, "magnetic_order": "none", "formation_energy_with_spin_orbit_eV_per_atom": -0.747, "band_gap_with_spin_orbit_eV": 0.0, "states_at_fermi_level_with_spin_orbit_per_eV_per_atom": 0.29, "dimensions_of_bonding": 3, "is_polar": false, "nearest_neighbours_Å": {"Pt–B": 2.1, "Pt–Si": 2.45, "Ca–Pt": 2.86}, "neighbours": {"Ca1": "12 Pt (6 at 2.86 and 6 at 3.04 Å) [cuboctahedron]", "Ca2": "9 Pt (6 at 3.01 and 3 at 3.26 Å) and 3 Si at 3.43 Å", "Pt1": "2 B at 2.14 Å (180° apart), 4 Pt at 2.86 Å and 2 Ca at 2.86 Å", "Pt2": "1 B at 2.10 Å, 1 Si at 2.45 Å (B–Pt–Si 166°), 6 Pt (2 at 2.77, 2 at 2.95 and 2 at 3.08 Å) and 4 Ca (2 at 3.01, 1 at 3.04 and 1 at 3.26 Å)", "Si": "6 Pt at 2.45 Å and 6 Ca at 3.43 Å [distorted icosahedron]", "B": "6 Pt (3 at 2.10 and 3 at 2.14 Å) [BPt₆ octahedron, angles 84 to 93°]"}, "shortest_distances_of_other_pairs_Å": {"Ca–Ca": 3.78}, "lowest_mixture_of_other_formulas": [{"formula": "Ca3Pt7B2", "space_group": "R-3m", "share_of_atoms": 0.8, "formation_energy_eV_per_atom": -0.917, "structure_is_by_analogy": true}, {"formula": "Pt2Si", "space_group": "I4/mmm", "share_of_atoms": 0.2, "formation_energy_eV_per_atom": -0.769, "structure_is_from": "the Materials Project"}], "energy_above_that_mixture_meV_per_atom": 96}, "notes_on_the_results": {"notes": ["The formation energy is relative to fcc Ca, fcc Pt, diamond Si and α-rhombohedral B.", "No lower state came from starting with parallel spins."]}, "run_times": {"relaxation_and_ground_state": ["The learned potential PET-MAD, first guess at the structure, which DFT may not use (15 atoms): 15 s on 4 vCPUs (AMD EPYC).", "Our DFT code, r²SCAN single point, 4 runs (15 atoms): from 14 s (144 k-points, light settings) to 28 s (144 k-points, spin-polarised, light settings) on 4 vCPUs (Intel Xeon), summing to 83 s.", "Our DFT code, r²SCAN single point (15 atoms, 450 k-points): 8 s on 16 vCPUs (Intel Xeon).", "Our DFT code, r²SCAN relaxation (15 atoms, 240 k-points, 5 steps): 10 s on 16 vCPUs (Intel Xeon).", "Our DFT code, r²SCAN single point with band energies (15 atoms, 240 k-points, bands at 117 k-points): 26 s on 16 vCPUs (Intel Xeon).", "Our DFT code, r²SCAN single point with density of states (15 atoms, 100 k-points, 800-point k-mesh for the density of states): 13 s on 16 vCPUs (Intel Xeon).", "Our DFT code, r²SCAN+SOC single point with density of states (15 atoms, 100 k-points, 800-point k-mesh for the density of states): 76 s on 16 vCPUs (Intel Xeon).", "Together these used 42 vCPU-minutes."]}}